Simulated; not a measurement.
{"formula": "ScZrFeCo", "space_group": "P4mm", "property": "electric field gradients and quadrupole couplings", "method": {"name": "r²SCAN", "program": "dft", "known_error": "In our tests on 74 crystals, none a known magnet or with a U, 83 quadrupole couplings lay typically 10% from the measured ones, but small ones can be far off, and in four salts with nearly degenerate d orbitals Fe's Mössbauer splittings were mostly 1.6 to 3 times too large."}, "notes": ["The gradients are for atoms at rest. Vzz is the tensor's principal value of largest size. A coupling is the size of eQVzz/h, for the isotope's tabulated quadrupole moment Q (Stone, IAEA, INDC(NDS)-0833, 2021).", "The gradients are those of the magnetic state, whose order, uneven filling of the orbitals or slight distortion can give a site a gradient or an asymmetry that the structure's symmetry forbids. Where it makes a site's atoms differ, the largest is given. An NQR line leaves out the hyperfine field of that order, which would split it.", "The remaining notes are on the crystal's structure and ground state.", "r²SCAN puts the magnetic metals Cr, Fe and Co too low in energy beside many of their compounds, so one that has been made can seem unstable, most of all where that element is among its competing phases.", "r²SCAN can give a metal moments that are too large, or that the real one lacks, and can choose the wrong order."], "caution": "Some of these results are doubtful; see the notes after them.", "structure": {"cell": {"a": 3.189, "c": 6.274}, "sites": [["Sc", "1a", 0, 0, 0], ["Zr", "1a", 0, 0, 0.4937], ["Fe", "1b", 0.5, 0.5, 0.2578], ["Co", "1b", 0.5, 0.5, 0.7426]], "relaxed_in": "r²SCAN", "starting_structure": "a calculated one from the Alexandria database"}, "values": {"sites": {"Sc": {"Vzz_1e21_V_per_m2": 0.26, "asymmetry": 0.0, "Vzz_axis": "along c (towards a neighbouring Zr)", "isotope": "45Sc", "quadrupole_coupling_size_MHz": 1.37, "highest_NQR_line_MHz": 0.293}, "Zr": {"Vzz_1e21_V_per_m2": 3.68, "asymmetry": 0.0, "isotope": "91Zr", "quadrupole_coupling_size_MHz": 15.7, "highest_NQR_line_MHz": 4.7}, "Fe": {"Vzz_1e21_V_per_m2": -0.84, "asymmetry": 0.0}, "Co": {"Vzz_1e21_V_per_m2": -2.3, "asymmetry": 0.0, "isotope": "59Co", "quadrupole_coupling_size_MHz": 23.3, "highest_NQR_line_MHz": 4.99}}}, "ground_state": {"method": "r²SCAN", "program": "dft", "energy_above_hull_meV_per_atom": 104, "magnetic_order": "ferrimagnetic"}, "notes_on_the_results": {"notes": ["At Zr, Fe and Co, a coarser mesh of k-points may change the gradient by up to a quarter, or by 0.04 × 10²¹ V/m² where it is small."]}, "run_times": {"this_property": ["r²SCAN single point with electric field gradients, 2 runs (4 atoms, spin-polarised): 56 s (5,832 k-points) and 3.1 min (15,552 k-points) on 16 vCPUs (AMD EPYC)."]}}